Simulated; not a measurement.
{"formula": "C23H29O4P", "space_group": "P1", "property": "relaxed structure and formation energy", "method": {"name": "r²SCAN+rVV10", "program": "dft", "known_error": "On molecular and organic crystals with hydrogen in our tests, none with a Hubbard U, it put 14 formation energies 0.1 eV per atom below their measured enthalpies, and made volumes 5% too small, on average. Its competing phases and elements may have used any of our builds. Put on one zero, their energies agreed within 0.13 meV per atom in nine of ten, but about one magnetic run in fifty ended in another state."}, "notes": ["The hull is built from a list of measured and predicted phases of these elements, in the same method. Most of those were relaxed by a learned potential and then loosely by DFT, which in a few left the potential's cell as it was.", "The formation energy leaves out zero-point energy, which matters with so much hydrogen.", "The cohesive energy is relative to free atoms, and not to free molecules.", "An organic compound can lie far above the hull and still keep, since its bonds change only over high barriers.", "The groups are judged by their atoms' distances, and leave out bonds to metals.", "A label such as C1 counts that element's sites, in the structure's order.", "The formation energy is relative to graphite, H₂ molecules, black P (measured enthalpies usually start from red P or else from white P, which lies higher) and O₂ molecules.", "Our list of phases has no other structure of this formula, so none was compared.", "In a crystal of molecules, the gap in r²SCAN+rVV10 was typically 35 to 45% narrower than by G₀W₀ in our tests."], "values": {"formation_energy_eV_per_atom": -0.222, "energy_above_hull_meV_per_atom": 155, "cohesive_energy_eV_per_atom": 4.78, "band_gap_eV": 4.4, "gap_is_direct": false, "least_direct_gap_eV": 4.42, "density_g_per_cm3": 1.26, "volume_Å3_per_atom": 9.26, "magnetic_order": "none", "covalent_groups_of_non_metals_per_formula_unit": {"C23H29O4P": 1}, "dimensions_of_bonding": 0, "is_polar": true, "nearest_neighbours_Å": {"C–H": 1.08, "C–O": 1.21, "C–C": 1.39, "P–O": 1.48}, "neighbours": {"C1, C3, C5, C9, C10, C12, C15, C16, C17 and C19": "1 H at 1.08 to 1.09 Å and 2 C at 1.39 to 1.40 Å (C–C–C 120°)", "C2 and C4": "1 H at 1.08 to 1.09 Å and 3 C at 1.48 to 1.52 Å", "C6, C11, C13 and C18": "3 H at 1.09 Å and 1 C at 1.52 Å", "C7": "2 O at 1.21 and 1.34 Å and 1 C at 1.48 Å", "C8": "1 O at 1.48 Å and 3 C at 1.52 Å", "C14 and C20": "2 C at 1.39 to 1.40 Å (120° apart) and 1 P at 1.79 to 1.80 Å", "C21": "1 H at 1.10 Å, 1 O at 1.46 Å and 2 C at 1.50 and 1.52 Å", "C22 and C23": "2 H at 1.08 to 1.10 Å (106 to 117° apart) and 2 C at 1.48 to 1.52 Å (C–C–C 61 to 114°)", "H1, H2, H3, H4, H5, H6, H7, H8, H9, H10, H11, H12, H13, H14, H15, H16, H17, H18, H19, H20, H21, H22, H23, H24, H25, H26, H27, H28 and H29": "1 C at 1.08 to 1.10 Å", "P": "2 O at 1.48 and 1.59 Å (114° apart) and 2 C at 1.79 and 1.80 Å", "O1": "2 C at 1.34 and 1.48 Å (121° apart)", "O2": "1 C at 1.21 Å", "O3": "1 P at 1.48 Å", "O4": "1 C at 1.46 Å and 1 P at 1.59 Å (C–O–P 124°)"}, "lowest_mixture_of_other_formulas": [{"formula": "CH4", "space_group": "I-43m", "share_of_atoms": 0.57, "formation_energy_eV_per_atom": -0.258, "structure_is_from": "the Materials Project"}, {"formula": "C", "share_of_atoms": 0.289}, {"formula": "H3PO4", "space_group": "P2_1/c", "share_of_atoms": 0.14, "formation_energy_eV_per_atom": -1.641, "structure_is_from": "the Materials Project"}], "energy_above_that_mixture_meV_per_atom": 155}, "structure": {"cell": {"a": 5.806, "b": 8.389, "c": 11.076, "alpha": 82.79, "beta": 86.83, "gamma": 80.71}, "sites": [["C", "1a", 0, 0, 0], ["C", "1a", -0.0119, 0.2299, 0.3452], ["C", "1a", 0.0142, 0.9907, 0.7828], ["C", "1a", 0.0358, 0.0772, 0.4345], ["C", "1a", 0.1059, 0.0324, 0.8858], ["C", "1a", 0.1813, 0.5055, 0.9767], ["C", "1a", 0.1939, 0.2907, 0.2827], ["C", "1a", 0.317, 0.4367, 0.0898], ["C", "1a", 0.3116, 0.5222, 0.6314], ["C", "1a", 0.376, 0.6746, 0.631], ["C", "1a", 0.4017, 0.5709, 0.1475], ["C", "1a", 0.4518, 0.3845, 0.6856], ["C", "1a", 0.5147, 0.3032, 0.061], ["C", "1a", 0.5818, 0.6903, 0.6844], ["C", "1a", 0.6557, 0.4003, 0.7408], ["C", "1a", 0.7093, 0.8827, 0.9091], ["C", "1a", 0.7213, 0.5525, 0.7404], ["C", "1a", 0.7884, 0.7043, 0.3511], ["C", "1a", 0.8025, 0.9237, 0.0117], ["C", "1a", 0.8138, 0.917, 0.794], ["C", "1a", 0.875, 0.9537, 0.4393], ["C", "1a", 0.9523, 0.8285, 0.3517], ["C", "1a", 0.9563, 0.2357, 0.4815], ["H", "1a", 0.0317, 0.595, -0.001], ["H", "1a", 0.0707, 0.0352, 0.0796], ["H", "1a", 0.0861, 0.2868, 0.5241], ["H", "1a", 0.1, 0.0159, 0.6948], ["H", "1a", 0.1286, 0.7672, 0.3747], ["H", "1a", 0.1188, 0.408, 0.9372], ["H", "1a", 0.1519, 0.5121, 0.5886], ["H", "1a", 0.2196, 0.0293, 0.4459], ["H", "1a", 0.2607, 0.0907, 0.8757], ["H", "1a", 0.2561, 0.6669, 0.1636], ["H", "1a", 0.2934, 0.5643, 0.9085], ["H", "1a", 0.2675, 0.782, 0.5892], ["H", "1a", 0.4469, 0.2083, 0.0212], ["H", "1a", 0.4074, 0.2643, 0.6825], ["H", "1a", 0.4854, 0.5238, 0.2329], ["H", "1a", 0.5291, 0.6238, 0.0851], ["H", "1a", 0.5541, 0.8246, 0.9181], ["H", "1a", 0.6096, 0.2488, 0.1417], ["H", "1a", 0.6364, 0.3544, -0.0057], ["H", "1a", 0.6114, 0.7642, 0.3289], ["H", "1a", 0.6957, 0.0145, 0.4235], ["H", "1a", 0.7198, 0.8971, 0.1006], ["H", "1a", 0.7777, 0.6322, 0.4399], ["H", "1a", 0.765, 0.2927, 0.7829], ["H", "1a", 0.7771, 0.2618, 0.5151], ["H", "1a", 0.8477, 0.6205, 0.2839], ["H", "1a", 0.8297, 0.2496, 0.2946], ["H", "1a", 0.8818, 0.5641, 0.7819], ["H", "1a", 0.9676, 0.8955, 0.261], ["P", "1a", 0.6719, 0.8867, 0.6604], ["O", "1a", 0.1393, 0.3664, 0.1713], ["O", "1a", 0.3849, 0.2735, 0.3266], ["O", "1a", 0.4776, 0.0181, 0.6227], ["O", "1a", 0.8818, 0.8661, 0.5621]], "relaxed_in": "r²SCAN+rVV10", "before_relaxation": {"source": "a measured one from the Crystallography Open Database", "space_group": "P1", "cell": {"a": 5.894, "b": 8.514, "c": 11.336, "alpha": 82.11, "beta": 87.45, "gamma": 82.34}, "sites": [["C", "1a", 0, 0, 0], ["C", "1a", 0.001, 0.2333, 0.348], ["C", "1a", 0.0187, 0.9947, 0.7887], ["C", "1a", 0.0409, 0.0876, 0.4405], ["C", "1a", 0.1072, 0.0333, 0.8907], ["C", "1a", 0.186, 0.5047, 0.9851], ["C", "1a", 0.2057, 0.2918, 0.2856], ["C", "1a", 0.3222, 0.4379, 0.0955], ["C", "1a", 0.3431, 0.5143, 0.6436], ["C", "1a", 0.3963, 0.6693, 0.6406], ["C", "1a", 0.4116, 0.5681, 0.1503], ["C", "1a", 0.4893, 0.3858, 0.6933], ["C", "1a", 0.511, 0.3089, 0.0661], ["C", "1a", 0.5999, 0.6937, 0.6878], ["C", "1a", 0.6899, 0.4102, 0.7426], ["C", "1a", 0.7127, 0.8872, 0.9075], ["C", "1a", 0.7461, 0.5636, 0.7407], ["C", "1a", 0.7856, 0.7173, 0.3661], ["C", "1a", 0.8029, 0.9256, 0.0089], ["C", "1a", 0.819, 0.9218, 0.797], ["C", "1a", 0.8762, 0.9668, 0.4488], ["C", "1a", 0.9486, 0.8416, 0.3638], ["C", "1a", 0.9708, 0.2441, 0.48], ["H", "1a", 0.0552, 0.5802, 0.0065], ["H", "1a", 0.0609, 0.0279, 0.0693], ["H", "1a", 0.0869, 0.2929, 0.5182], ["H", "1a", 0.0935, 0.0177, 0.7136], ["H", "1a", 0.1028, 0.7865, 0.3853], ["H", "1a", 0.1306, 0.417, 0.9517], ["H", "1a", 0.2041, 0.4973, 0.6109], ["H", "1a", 0.2049, 0.0428, 0.4533], ["H", "1a", 0.2429, 0.0831, 0.8852], ["H", "1a", 0.2828, 0.6433, 0.1742], ["H", "1a", 0.2843, 0.56, 0.9258], ["H", "1a", 0.2937, 0.7578, 0.6065], ["H", "1a", 0.4452, 0.2287, 0.0288], ["H", "1a", 0.4528, 0.2804, 0.6938], ["H", "1a", 0.5005, 0.5208, 0.2203], ["H", "1a", 0.5099, 0.6249, 0.0919], ["H", "1a", 0.5775, 0.8368, 0.9136], ["H", "1a", 0.5864, 0.2578, 0.1395], ["H", "1a", 0.6234, 0.3568, 0.011], ["H", "1a", 0.6304, 0.771, 0.35], ["H", "1a", 0.7174, 0.0206, 0.4318], ["H", "1a", 0.7301, 0.9013, 0.0845], ["H", "1a", 0.7869, 0.6529, 0.4448], ["H", "1a", 0.79, 0.3212, 0.7781], ["H", "1a", 0.8127, 0.2658, 0.5125], ["H", "1a", 0.8345, 0.6477, 0.3052], ["H", "1a", 0.8585, 0.2459, 0.301], ["H", "1a", 0.8836, 0.5798, 0.7753], ["H", "1a", 0.9599, 0.8974, 0.2816], ["P", "1a", 0.681, 0.8918, 0.6646], ["O", "1a", 0.1497, 0.367, 0.1762], ["O", "1a", 0.3924, 0.2752, 0.3267], ["O", "1a", 0.4872, 0.015, 0.6287], ["O", "1a", 0.8869, 0.8814, 0.5698]]}}, "measured": ["Measured at 180 K: a = 5.894 Å, b = 8.514 Å, c = 11.336 Å, α = 82.11°, β = 87.45° and γ = 82.34° (Fox et al., Organic & biomolecular chemistry, 2006; COD 7151266). The relaxed volume is 5.4% smaller. In the measured cell, the relaxed fractional coordinates put every atom but H within 0.17 Å of its measured place, and every H within 0.34 Å. A measured place of H is often rough, above all where it was found with X-rays, which hardly see H and put it too near the atom that it is bonded to."], "notes_on_the_results": {"notes": ["DFT reaches this structure both by itself and after a learned potential has taken the relaxation's first steps. No distortion of lower symmetry was looked for, except any that an order of spins or orbitals brings, so the crystal may be unstable against one.", "Its volume ends 5% smaller than in the measured structure from which it began. The calculation leaves out thermal and zero-point expansion.", "The strongest bonds, judged by their lengths, form separate C₂₃H₂₉PO₄ groups, and the shortest contact between those is H–H at 2.18 Å. Between atoms other than H it is C–O at 3.14 Å.", "No moments survive from a start with parallel spins.", "The band gap is indirect, from the zone-boundary point k = (0, 0.5, 0.5) to the zone-boundary point k = (0, 0.5, 0). At their nearest, the two edges' k-points lie 0.29 Å⁻¹ apart. The least direct gap lies at the zone-boundary point k = (0, 0.5, 0.5). Here k is in the reciprocal axes of the conventional cell."]}, "run_times": {"relaxation_and_ground_state": ["The learned potential PET-MAD, first guess at the structure, which DFT may not use (57 atoms): 72 s on 4 vCPUs (AMD EPYC).", "r²SCAN+rVV10 single point, 2 runs (57 atoms, 20 k-points, spin-polarised): 22 to 24 s each on 16 vCPUs (AMD EPYC).", "r²SCAN+rVV10 relaxation, 4 runs (57 atoms): from 24 s (18 k-points, 6 steps) to 52 s (20 k-points, 12 steps) on 16 vCPUs (AMD EPYC), summing to 2.3 min.", "r²SCAN+rVV10 single point with band energies, 3 runs (57 atoms, 24 k-points): from 16 s (bands at 15 k-points) to 43 s (bands at 110 k-points) on 16 vCPUs (AMD EPYC), summing to 93 s.", "Together these used 78 vCPU-minutes."]}}